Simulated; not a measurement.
{"formula": "SiS2", "space_group": "Ibam", "property": "lattice thermal conductivity", "of": {"temperature_K": 300}, "method": {"name": "the phonons' Boltzmann equation with three-phonon, four-phonon and isotope scattering, and wave-like tunnelling between branches, on forces from r²SCAN+rVV10", "program": "The DFT code, phono3py 4.13 and FourPhonon 1.3, with our own scripts for the force constants", "known_error": "In our test of r²SCAN+rVV10 near 300 K on 14 crystals of layers or chains, and none of molecules, it was typically a factor of 1.4 from the measured value, and mostly too high."}, "notes": ["The conductivity is a mean over directions, for the perfect lattice as it is at 0 K, whether or not that survives to this temperature.", "The force constants were fitted to the forces in 156 randomly displaced supercells, with Born charges found by perturbation theory with r²SCAN.", "Across weak bonds the value is the least sure: in three layered crystals, other random supercells moved it by 11 to 24%, and the ratio of the best direction to the worst by up to 37%.", "The strongest bonds set the cubic forces' share, which says little of a loosely held atom.", "The carriers' medians are weighted by the heat that each mode carries, and that of the free path needn't be the product of the other two. These medians follow whichever modes still carry the heat, so more scattering can raise them.", "The carriers' speed along a direction is only its part that way, and the figures that name no direction are of the mean.", "Branches are counted from the lowest at each wavevector.", "The phonons' mesh has 2,366 wavevectors, and a listed mode's share of the heat is that of all its equivalent wavevectors together. The modes nearest Γ also stand for the longer waves that the mesh misses, so their shares, and those of the lowest frequencies, depend on the mesh. The four-phonon rates are sampled at random, so the lifetime and share of a mode that is scattered mostly that way can be far off.", "Tunnelling between branches is in the conductivity, and is left out of the shares of the heat and of the medians. Tunnelling isn't calculated again for any figure in grains, with one isotope or without four-phonon scattering.", "The grains' walls are taken to scatter every phonon.", "Wavevectors q are in the reciprocal axes of the conventional cell.", "The remaining notes are on the crystal's structure and ground state.", "The crystal lies 7 meV per atom above another structure of this formula, one from the Materials Project in space group P2_1/c, whose strongest bonds, judged by their lengths, form layers.", "A real form can lie above another if it is made at high pressure or temperature. DFT can also misrank two forms, as r²SCAN puts rutile above anatase, and hcp Co above bcc.", "The gap in r²SCAN+rVV10 is typically 20 to 30% too narrow, by our tests."], "values": {"conductivity_W_per_m_K": 13, "conductivity_by_axis_W_per_m_K": {"a": 1.1, "b": 1.2, "c": 35}, "isotopically_pure_conductivity_W_per_m_K": 13, "conductivity_in_100_nm_grains_W_per_m_K": 9.3, "lattice_thermal_diffusivity_mm2_per_s": 9.1, "isochoric_heat_capacity_MJ_per_m3_K": 1.38, "heat_carriers": {"median_free_path_nm": 29, "median_speed_km_per_s": 6.6, "median_lifetime_ps": 4.9, "percent_of_heat_capacity_that_carries_half_the_heat": 3.9}, "heat_carriers_along_the_best_direction": {"median_speed_km_per_s": 6.7, "median_lifetime_ps": 4.9, "percent_of_heat_capacity_that_carries_half_the_heat": 3.4}, "heat_carriers_along_the_worst_direction": {"median_speed_km_per_s": 1.4, "median_lifetime_ps": 4.9, "percent_of_heat_capacity_that_carries_half_the_heat": 1.2}, "frequency_below_which_heat_is_carried_cm-1": {"50%": 145, "90%": 324}, "percent_of_heat_by_frequency_cm-1": {"0 to 50": 24, "50 to 100": 9, "100 to 150": 23, "150 to 200": 15, "200 to 250": 11, "250 to 300": 6, "300 to 350": 5, "350 to 400": 1, "400 to 450": 0, "450 to 500": 2, "over 500": 4}, "percent_of_heat_by_branch": {"1": 4, "2": 10, "3": 17, "4": 10, "5": 1, "6": 3, "7 to 18": 55}, "modes_that_carry_the_most_heat": [{"branch": 3, "at": "q = (1/13, 1/7, 1/13)", "equivalent_wavevectors": 8, "frequency_cm-1": 38, "speed_km_per_s": 7.9, "lifetime_ps": 29, "percent_of_heat": 2.1}, {"branch": 3, "at": "q = (1/13, 0, 1/13)", "equivalent_wavevectors": 4, "frequency_cm-1": 38, "speed_km_per_s": 8.1, "lifetime_ps": 46, "percent_of_heat": 1.9}, {"branch": 3, "at": "q = (0, 1/7, 1/13)", "equivalent_wavevectors": 4, "frequency_cm-1": 38, "speed_km_per_s": 7.9, "lifetime_ps": 35, "percent_of_heat": 1.5}, {"branch": 3, "at": "q = (0, 0, 1/13)", "equivalent_wavevectors": 2, "frequency_cm-1": 38, "speed_km_per_s": 8.1, "lifetime_ps": 59, "percent_of_heat": 1.4}, {"branch": 3, "at": "q = (2/13, 1/7, 1/13)", "equivalent_wavevectors": 8, "frequency_cm-1": 39, "speed_km_per_s": 7.6, "lifetime_ps": 22, "percent_of_heat": 1.3}, {"branch": 3, "at": "q = (2/13, 0, 1/13)", "equivalent_wavevectors": 4, "frequency_cm-1": 38, "speed_km_per_s": 7.9, "lifetime_ps": 34, "percent_of_heat": 1.1}, {"branch": 3, "at": "q = (1/13, 2/7, 1/13)", "equivalent_wavevectors": 8, "frequency_cm-1": 40, "speed_km_per_s": 7.1, "lifetime_ps": 15, "percent_of_heat": 0.8}, {"branch": 3, "at": "q = (3/13, 0, 1/13)", "equivalent_wavevectors": 4, "frequency_cm-1": 39, "speed_km_per_s": 7.7, "lifetime_ps": 22, "percent_of_heat": 0.6}], "heat_capacity_weighted_anharmonic_linewidth_percent_of_frequency": 1.8, "cubic_forces_at_classical_thermal_displacements_percent_of_harmonic": 15, "four_phonon_percent_of_heat_carrying_phonons_scattering": 20, "tunnelling_percent_of_conductivity": 1}, "structure": {"cell": {"a": 5.538, "b": 9.543, "c": 5.524}, "sites": [["Si", "4a", 0, 0, 0.25], ["S", "8j", 0.2109, 0.1184, 0]], "relaxed_in": "r²SCAN+rVV10", "starting_structure": "a measured one from the Crystallography Open Database"}, "ground_state": {"method": "r²SCAN+rVV10", "program": "dft", "energy_above_hull_meV_per_atom": 7, "magnetic_order": "none"}, "notes_on_the_results": {"notes": ["The conductivity would be 41% higher without four-phonon scattering, and 7% lower in the relaxation-time approximation. The rise without four-phonon scattering is more than those collisions' share suggests, partly since it rests on modes with little other scattering, which are sampled coarsely.", "Our own correction for the longest sound waves, which phono3py's mesh samples poorly, gives 3% of the conductivity.", "A separate calculation of its harmonic spectrum, by frozen waves, found no imaginary mode at its own wavevectors."]}, "run_times": {"this_property": ["Drawing of randomly displaced supercells: 1 s on 4 vCPUs (AMD EPYC).", "r²SCAN+rVV10 single point, 72 runs: from 8 s (24 atoms, 18 k-points) to 31 s (30 atoms, 24 k-points) on 16 vCPUs, summing to 15 min.", "r²SCAN+rVV10 single point, 88 runs: from 16 s (18 atoms, 18 k-points) to 62 s (30 atoms, 2×2×2 k-mesh) on 4 vCPUs (AMD EPYC), summing to 35 min.", "r²SCAN DFPT permittivity and Born charges with their ground state (6 atoms, 72 k-points, 288-point k-mesh for the field's response in a reduced basis): 71 s on 4 vCPUs (AMD EPYC).", "phono3py and FourPhonon, phonon Boltzmann transport with three-phonon scattering and randomly sampled four-phonon processes, after a fit of force constants to given forces (6 atoms, 2,366 three-phonon q-points): 7.0 min on 16 vCPUs (AMD EPYC).", "Together these used 8.4 vCPU-hours."]}}